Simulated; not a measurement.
{"title": "Diffusion of W through Ni₂Al₃, by Al vacancies", "series": ["Guests in Ni₂Al₃, on the Al site", "W in intermetallic compounds, on a host atom's site"], "method": "Plane-wave PAW DFT in our DFT code, in a neutral periodic cell of the ideal crystal, of fixed size, at 0 K, with no zero-point energy or spin–orbit coupling. The learned potential PET-MAD-S 1.6 proposed starting structures, and gives none of the values. r²SCAN relaxed them with quicker settings: a 2×2×2 k-mesh, a smearing of 0.2 eV, coarser grids, larger cores for a host's late metals, and plane waves that fade out around 390 eV. r²SCAN's energies are single points at those structures, on a 6×6×6 mesh (interpolated from a coarser one) with that cutoff at 510 eV and a search for lower electronic and magnetic states, and are extrapolated from a smearing of 0.1 eV to none. PBEsol, RPBE and optB86b-vdW gave single points on the coarse mesh, with spin only where r²SCAN has moments and with those structures stretched to each one's own lattice, and take r²SCAN's correction for the mesh.", "search": "The potential found 24 forms and tried 84 paths between them. r²SCAN then made 17 relaxations, screened the saddles that could matter by single points, and made 7 climbing-image elastic bands, from bent starts. No saddle's vibrations were calculated. The search allows one vacancy, within 5.2 Å of the guest, and at most one host atom on a wrong site, so it leaves out clusters of vacancies. This is diffusion through the perfect lattice, while in a real film grain boundaries are often much faster.", "definitions": "The migration barrier is the highest saddle of the lowest path found on which the guest can travel without end, over the defect's lowest form. The pair has to travel as a whole, so the vacancy must also get round the guest, or leave it and come back. A binding energy is positive where the two attract. The activation energies are the highest saddle over the lone guest on its site, with and without the cost of making the vacancy, and hold at low temperature while few guests are paired. But where a vacancy costs less than the binding energy, most guests on these sites are paired in equilibrium, so the one with equilibrium vacancies counts from the pair, and equals the migration barrier. Clusters aren't allowed for. A guest that prefers another sort of site has to pay that difference too. A removed host atom goes to a reservoir at either of two limits. Each is where the host meets that pure element (face-centred cubic Ni; face-centred cubic Al) or, if that comes first, where the other element's vacancies cost nothing. Each method has its own limits, which are named as in r²SCAN. These are outer bounds, which ignore antisites, the host's other compounds and any that the guest would form. A relaxation volume is by how much the defect would swell the crystal at a fixed shape (which the bulk modulus also assumes), and directions are on the conventional cell's three axes.", "known_errors": "Against measurements, the main method's activation energies with equilibrium vacancies, taken at a pure element's chemical potential or midway between the two and not at these records' narrower limits, were 51% off on average (2.25 eV, and at worst 101% too high, for Mo in MoSi₂) for 10 cases in TiC, ZrC, NbC, NiAl, MoSi₂, TiSi₂, CoSi₂ and TiN, and 9 were too high. That misses our mark for the values. The other functionals erred alike. The cell's size and the search's limits explain a part. The rest, which wasn't tested, is probably that real samples are off stoichiometry, and diffuse by clusters of defects or along boundaries. So diffusion in a real film may be many decades faster. The barrier wasn't checked apart from the other terms. In tests, a final mesh 1.6 times as dense moved 9 barriers by 0.01 eV on average (0.4% of their size, and 0.03 eV at most), and 21 vacancies' formation energies by 0.03 eV on average (1.4% of their size, and 0.13 eV at most). Cells of twice the size moved 14 barriers by 0.09 eV on average (3.0% of their size, and 0.39 eV at most), and 12 vacancies' formation energies by 0.07 eV on average (2.3% of their size, and 0.29 eV at most). VASP in our DFT code's place moved 7 barriers by 0.01 eV on average (0.3% of their size, and 0.02 eV at most), and 4 vacancies' formation energies by 0.01 eV on average (0.3% of their size, and 0.02 eV at most). The search can miss a lower path or form. Of 53 routes that a test searched again, twice as hard and with other potentials, 4 ended with a saddle or a resting form over 0.1 eV lower, and 2 with one that much higher, by up to 23% of the barrier. Binding energies are less sure in proportion. The denser mesh moved 7 of them by 0.03 eV on average (9% of their size, and 0.06 eV at most), and the larger cells moved 10 by 0.04 eV (10%, and 0.14 eV at most).", "host": {"name": "Ni₂Al₃", "structure": "Ni₂Al₃ type", "space_group": "P-3m1 (164)", "r²SCAN lattice constants, Å": [4.005, 4.005, 4.869], "r²SCAN bulk modulus, GPa": 145, "supercell": "90 sites, at least 11.96 Å from their images", "formation energy, eV per atom": {"r²SCAN": -0.64, "PBEsol": -0.62, "RPBE": -0.6, "optB86b-vdW": -0.62}, "r²SCAN mean Bader charges, e": {"Ni": -2.75, "Al": 1.83}, "r²SCAN chemical potentials, in eV from the pure elements'": {"Ni-rich": {"Ni": 0.0, "Al": -1.06}, "Al-rich": {"Ni": -1.6, "Al": 0.0}}}, "values": {"migration barrier, eV": {"r²SCAN": 1.09, "PBEsol": 0.98, "RPBE": 0.98, "optB86b-vdW": 0.96}, "vacancy's formation energy, eV": {"against pure Al": {"r²SCAN": 3.22, "PBEsol": 3.15, "RPBE": 2.77, "optB86b-vdW": 2.96}, "Ni-rich": {"r²SCAN": 2.15, "PBEsol": 2.12, "RPBE": 1.78, "optB86b-vdW": 1.93}, "Al-rich": {"r²SCAN": 3.22, "PBEsol": 3.15, "RPBE": 2.77, "optB86b-vdW": 2.96}}, "activation energy with equilibrium vacancies, eV": {"Ni-rich": {"r²SCAN": 3.1, "PBEsol": 2.97, "RPBE": 2.68, "optB86b-vdW": 2.78}, "Al-rich": {"r²SCAN": 4.17, "PBEsol": 4.01, "RPBE": 3.67, "optB86b-vdW": 3.81}}, "binding energy of the lowest pair, eV": {"r²SCAN": 0.13, "PBEsol": 0.13, "RPBE": 0.08, "optB86b-vdW": 0.11}, "activation energy at a fixed concentration of vacancies, eV": {"r²SCAN": 0.95, "PBEsol": 0.85, "RPBE": 0.9, "optB86b-vdW": 0.85}, "the path's highest hop that moves the guest": {"in which": "the guest moves 1.93 Å", "its top over the lowest pair, eV": {"r²SCAN": 1.09, "PBEsol": 0.98, "RPBE": 0.98, "optB86b-vdW": 0.96}}, "directions": "That barrier is for travel within the (0 0 1) plane or any equivalent. A vacancy that goes further than 5.2 Å from the guest wasn't tried, and might open more directions at that barrier.", "migration barrier in all three dimensions (an upper bound), eV": {"r²SCAN": 1.4, "PBEsol": 1.28, "RPBE": 1.34, "optB86b-vdW": 1.29}, "agreement": "r²SCAN, PBEsol, RPBE and optB86b-vdW put the migration barrier from 0.96 to 1.09 eV, a spread of 12% of r²SCAN's value."}, "rates": {"about": "Each is log₁₀ of a rate in s⁻¹, as ν exp(−E/kT) with that functional's energy. ν is 2.8 THz, the frequency in a sine-shaped well of the limiting hop's r²SCAN height, length and mass. That leaves out the entropy and the number of equivalent hops, which can add two or more decades, and an error of 0.1 eV is 0.75 decades at 400 °C.", "one pair's passages over the highest saddle": {"100 °C": {"r²SCAN": -2.2, "PBEsol": -0.8, "RPBE": -0.7, "optB86b-vdW": -0.6}, "400 °C": {"r²SCAN": 4.3, "PBEsol": 5.1, "RPBE": 5.1, "optB86b-vdW": 5.2}, "800 °C": {"r²SCAN": 7.3, "PBEsol": 7.8, "RPBE": 7.9, "optB86b-vdW": 7.9}}}, "the lowest form, in r²SCAN": {"form": "The guest is on a site of Al, 0.09 Å from its centre. Empty site: Al (2.8 Å from the guest).", "guest's nearest atoms' distances, Å": {"Ni": [2.41, 2.41, 2.42, 2.45, 2.47], "Al": [2.78, 2.78, 2.82, 2.88, 2.88]}, "guest's Bader charge, e": 0.33, "guest's Bader volume, Å³": 18.9, "guest's moment, μB": 0.0, "relaxation volume, Å³": -2.4, "atoms around the guest (x y z from it, Å)": "Ni -1.94 1.08 -0.91; Ni 1.94 1.08 -0.91; Ni 0.00 -0.05 -2.42; Ni 0.00 -0.05 2.45; Ni 0.00 -2.30 -0.90; Al 2.03 1.11 1.53; Al -2.03 1.11 1.53; Al 0.00 -2.37 1.52; Al -2.02 -1.22 -1.66; Al 2.02 -1.22 -1.66"}, "the highest saddle, in r²SCAN": {"on a hop in which": "the guest moves 1.93 Å", "guest's nearest atoms' distances, Å": {"Ni": [2.32, 2.33, 2.44, 2.55], "Al": [2.66, 2.66]}, "guest's Bader charge, e": 0.16, "guest's Bader volume, Å³": 20.4, "guest's moment, μB": 0.0, "relaxation volume, Å³": -3.6, "atoms around the guest (x y z from it, Å)": "Ni 2.10 -0.16 0.99; Ni -2.10 -0.16 0.99; Ni 0.00 0.93 2.25; Ni 0.00 0.91 -2.38; Al 2.16 -0.12 -1.55; Al -2.16 -0.12 -1.55; Al 1.96 -2.42 -0.05; Al -1.97 -2.42 -0.06; Al 1.99 2.16 1.56; Al -1.99 2.16 1.56; Al 0.00 -1.32 -3.20; Al 0.00 3.16 -1.42; Ni 0.00 3.33 0.96"}, "path": {"about": "Energies here are r²SCAN's with the quicker settings, over form A, which is the lowest with the final ones. These hops can be repeated without end, and each round advances the guest by 3.47 Å along [2 1 0] on average.", "forms": {"A": {"energy, eV": 0.0, "form": "The guest is on a site of Al, 0.09 Å from its centre. Empty site: Al (2.8 Å from the guest)."}, "B": {"energy, eV": 0.04, "form": "The guest is on a site of Al, 0.04 Å from its centre. Empty site: Al (4.0 Å from the guest)."}, "C": {"energy, eV": 0.02, "form": "The guest is on a site of Al, 0.16 Å from its centre. Empty site: Al (2.6 Å from the guest)."}, "D": {"energy, eV": 0.32, "form": "The guest lies off the sites, 1.69 Å from the nearest. Empty sites: Al (1.7 Å from the guest), Al (2.0 Å from the guest)."}, "E": {"energy, eV": 0.23, "form": "The guest is on a site of Al, 0.12 Å from its centre. Empty site: Al (2.8 Å from the guest)."}, "F": {"energy, eV": 0.24, "form": "The guest is on a site of Al, 0.02 Å from its centre. Empty site: Al (3.9 Å from the guest)."}}, "hops": [{"from": "A", "to": "B", "in which": "an atom of Al moves 2.71 Å", "top, eV": 0.89}, {"from": "B", "to": "C", "in which": "an atom of Al moves 2.39 Å", "top, eV": 0.74}, {"from": "C", "to": "B", "in which": "an atom of Al moves 2.39 Å", "top, eV": 0.74}, {"from": "B", "to": "A", "in which": "an atom of Al moves 2.71 Å", "top, eV": 0.89}, {"from": "A", "to": "D", "in which": "the guest moves 1.93 Å", "top, eV": 1.1}, {"from": "D", "to": "E", "in which": "the guest moves 1.58 Å", "top, eV": 0.73}, {"from": "E", "to": "F", "in which": "an atom of Al moves 2.36 Å", "top, eV": 0.87}, {"from": "F", "to": "E", "in which": "an atom of Al moves 2.36 Å", "top, eV": 0.87}, {"from": "E", "to": "D", "in which": "the guest moves 1.58 Å", "top, eV": 0.73}, {"from": "D", "to": "A", "in which": "the guest moves 1.93 Å", "top, eV": 1.1}]}, "run_times": ["r²SCAN relaxation of the perfect supercell, in our DFT code (90 atoms): 26 s on 16 vCPUs (AMD EPYC).", "r²SCAN single points at the full cutoff, on the fine mesh with a search for lower electronic states, and on the coarse mesh, in our DFT code, 10 runs (89 to 90 atoms): 25 to 41 s each on one H100.", "single points in PBEsol, RPBE, optB86b-vdW, in our DFT code, 4 runs (89 to 90 atoms): 9 to 65 s each on one H100.", "relaxations of a reference crystal or molecule in each functional, in our DFT code, 8 runs (1 to 5 atoms): 6 to 34 s each on 8 vCPUs (AMD EPYC, Intel Xeon).", "a search for forms and paths with the learned potential PET-MAD-S 1.6, which only proposes structures (89 atoms): 707 s on 8 vCPUs (Intel Xeon).", "a stretch of the search for the lowest path, which is many r²SCAN relaxations and elastic bands, in our DFT code (89 atoms): 167 s on one H100.", "a search for single sites' forms with the learned potential PET-MAD-S 1.6, which only proposes structures, 2 runs (89 to 90 atoms): 92 to 449 s each on 4 vCPUs (AMD EPYC, Intel Xeon).", "r²SCAN relaxations of one site, in our DFT code, 2 runs (89 to 90 atoms): 179 to 208 s each on 8 vCPUs (AMD EPYC, AMD EPYC 9755)."]}